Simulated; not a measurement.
{"formula": "BaCaPdZn", "space_group": "R3m", "property": "orbital make-up of the electronic states", "method": {"name": "r²SCAN+rVV10, with Löwdin's projections of the states", "program": "our DFT code", "known_error": "In our tests on 61 crystals, our DFT code and VASP agreed within 0.05 eV on a centre and 1 point on a share nine times in ten, but another choice of orbitals often changes a share by 10 to 60% of itself, and typically moves a centre by 0.1 eV, or by 0.3 for an early metal's d and 0.7 for a metal's p."}, "notes": ["Our DFT code projects the states on free atoms' orbitals, made orthogonal by Löwdin's method, and our own script averages over energy, so counts and shares are approximate.", "A shell's centre is the mean energy of the middle 80% of its filled states, over all its element's atoms, and its marks are the means around their 10% and 90% points. Its count includes its share of the bonds, so a formally empty shell has one too.", "In our tests against measurement (in arXiv:1505.05245 and arXiv:2007.11150), r²SCAN put the d states of Zn and Cd 1.6 to 3.2 eV too high.", "Energies are from the Fermi level, and states are counted down to −12 eV, or −17 for Ba 5p and Zn 3d. A shell may have gaps between its marks, so its centre is a mean and needn't be a level. Weight in a distant band can pull a mark far out, and the centre too.", "Densities of states are of both spins, and are converged to about 5%, except beside narrow peaks and in dips. Those at the Fermi level are averaged over about 0.1 eV, so beside a steep edge they take in its tail.", "The empty d shells of Ba and Ca are projected on for the shares, and not for the counts.", "The d shells of Ba and Ca are wide enough to take in part of the neighbours' states, so their weight at the Fermi level can be too high.", "These states are calculated without spin–orbit coupling, which would split Ba 5p."], "caution": "Some of these results are doubtful; see the notes after them.", "values": {"filled_shells": {"Ba 5p": {"electrons_per_atom": 6.0, "centre_eV": -14.39, "lower_mark_eV": -14.6, "upper_mark_eV": -14.3}, "Pd 4d": {"electrons_per_atom": 9.7, "centre_eV": -3.17, "lower_mark_eV": -4.0, "upper_mark_eV": -2.6}, "Zn 3d": {"electrons_per_atom": 10.0, "centre_eV": -7.51, "lower_mark_eV": -7.6, "upper_mark_eV": -7.5}}, "states_at_the_fermi_level_per_eV_per_atom": 0.56, "mean_states_per_eV_per_atom_in_ranges_from_the_fermi_level": {"−1.5 to 0 eV": 0.44, "−0.3 to 0 eV": 0.36, "0 to 0.3 eV": 1.0, "0 to 1.5 eV": 0.99}, "shares_at_the_fermi_level_percent": {"Ba 5d": 34, "Ca 3d": 19, "Pd 4d": 5, "the rest": 42}, "states_at_the_fermi_level_per_eV_per_atom_of_its_element": {"Ba 5d": 0.77, "Ca 3d": 0.43, "Pd 4d": 0.1, "Zn 3d": 0.005}}, "structure": {"cell": {"a": 4.408, "c": 23.095}, "sites": [["Ba", "3a", 0, 0, 0], ["Ca", "3a", 0, 0, 0.1725], ["Pd", "3a", 0, 0, 0.4298], ["Zn", "3a", 0, 0, 0.7638]], "relaxed_in": "r²SCAN+rVV10", "starting_structure": "a calculated one from the Alexandria database"}, "ground_state": {"method": "r²SCAN+rVV10", "program": "our DFT code", "energy_above_hull_meV_per_atom": 53, "magnetic_order": "none"}, "notes_on_the_results": {"notes": ["Within 1.5 eV of the Fermi level the density of states, per eV and atom and averaged over about 0.1 eV, is highest (1.49) at the upper end of that range. Within 1.5 eV of the Fermi level it is lowest (0.14) at −1.00 eV.", "The rest of the states lies in shells that aren't named, such as most elements' outer s, or in no orbital, as between the atoms. At the Fermi level it is so large that the named shells are a poor description. Most metals' empty p shells aren't projected on, so their neighbours' counts and shares take in part of that weight."]}, "run_times": {"this_property": ["Our DFT code, r²SCAN+rVV10 single point with density of states, 2 runs (4 atoms, 10×10×10 k-mesh, 17×17×17 k-mesh for the density of states): 27 to 29 s each on 16 vCPUs (AMD EPYC).", "Of these, the runs added for the analysis of the shells (methods run: r²SCAN+rVV10) used 7.2 vCPU-minutes.", "Of these, the runs added for the analysis of the Fermi level (methods run: r²SCAN+rVV10) used 7.7 vCPU-minutes.", "A calculation may also rest on runs that weren't added for it."]}}